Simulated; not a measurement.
{"formula": "ScNi2Ir", "space_group": "P4/mmm", "property": "electric field gradients and quadrupole couplings", "method": {"name": "r²SCAN", "program": "our DFT code", "known_error": "These runs use our DFT code's usual PAW data, as the ground state did."}, "notes": ["The gradients are for atoms at rest. Vzz is the tensor's principal value of largest size. A coupling is the size of eQVzz/h, for the isotope's tabulated quadrupole moment Q (Stone, IAEA, INDC(NDS)-0833, 2021).", "Spin–orbit coupling is left out, which can move the gradients at and beside Ir. In our tests it moved some heavy elements' by next to nothing, and Bi's in Bi₂Se₃ by over half.", "The gradients are those of the magnetic state, whose order, uneven filling of the orbitals or slight distortion can give a site a gradient or an asymmetry that the structure's symmetry forbids. Where it makes a site's atoms differ, the largest is given. An NQR line leaves out the hyperfine field of that order, which would split it.", "The remaining notes are on the crystal's structure and ground state.", "r²SCAN can give a metal moments that are too large, or that the real one lacks, and can choose the wrong order."], "caution": "Some of these results are doubtful; see the notes after them.", "structure": {"cell": {"a": 3.765, "c": 3.783}, "sites": [["Sc", "1a", 0, 0, 0], ["Ni", "2e", 0, 0.5, 0.5], ["Ir", "1c", 0.5, 0.5, 0]], "relaxed_in": "r²SCAN", "starting_structure": "a calculated one from the Alexandria database"}, "values": {"sites": {"Sc": {"Vzz_1e21_V_per_m2": 1.91, "asymmetry": 0.0, "isotope": "45Sc", "quadrupole_coupling_size_MHz": 10.1, "highest_NQR_line_MHz": 2.17}, "Ni": {"Vzz_1e21_V_per_m2": -2.21, "asymmetry": 0.98, "isotope": "61Ni", "quadrupole_coupling_size_MHz": 8.67, "highest_NQR_line_MHz": 4.98}, "Ir": {"Vzz_1e21_V_per_m2": -12.4, "asymmetry": 0.0, "Vzz_axis": "along c", "isotope": "191Ir", "quadrupole_coupling_size_MHz": 244, "highest_NQR_line_MHz": 122}}}, "ground_state": {"method": "r²SCAN", "program": "our DFT code", "energy_above_hull_meV_per_atom": 84, "magnetic_order": "ferromagnetic"}, "notes_on_the_results": {"notes": ["By Löwdin's projections in our DFT code, Ir's d orbitals hold 8.17 electrons, and dxy + dx²−y² − (dxz + dyz)/2 − dz² is +0.09, with z along the axis of Vzz. These counts move charge from anions to cations, so they compare only between sites with like neighbours, and to about 0.03 electron. A positive imbalance makes Vzz more positive, but uneven p orbitals, which aren't counted, often outweigh it.", "The gradient at Ir is less sure than the known error says.", "The gradient at Ni is less sure than the known error says. In our repeats of gradients over 0.3 × 10²¹ V/m² that passed our other checks, our DFT code's and VASP's sizes differed by over a quarter at 17 of 48 sites of Ni, against 4% of the sites of most other elements.", "At Sc and Ni, a coarser mesh of k-points may change the gradient by up to a quarter, or by 0.04 × 10²¹ V/m² where it is small.", "Where the asymmetry is near 1, Vzz's sign and axis say little."]}, "run_times": {"this_property": ["Our DFT code, r²SCAN single point with electric field gradients (4 atoms, 18,000 k-points, spin-polarised): 58 s on 16 vCPUs (Intel Xeon).", "Our DFT code, r²SCAN single point with electric field gradients on a coarser k-mesh as a check (4 atoms, 7,168 k-points, spin-polarised): 1.7 min on 4 vCPUs (Intel Xeon).", "Our DFT code, r²SCAN single point (4 atoms, 3,920 k-points, spin-polarised): 94 s on 4 vCPUs (AMD EPYC).", "Together these used 29 vCPU-minutes."]}}